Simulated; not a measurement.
{"formula": "TmCo5P3", "space_group": "Pnma", "property": "orbital make-up of the electronic states", "method": {"name": "r²SCAN, with Löwdin's projections of the states", "program": "our DFT code", "known_error": "In our tests on 61 crystals, our DFT code and VASP agreed within 0.05 eV on a centre and 1 point on a share nine times in ten, but another choice of orbitals often changes a share by 10 to 60% of itself, and typically moves a centre by 0.1 eV, or by 0.3 for an early metal's d and 0.7 for a metal's p."}, "notes": ["Our DFT code projects the states on free atoms' orbitals, made orthogonal by Löwdin's method, and our own script averages over energy, so counts and shares are approximate.", "A shell's centre is the mean energy of the middle 80% of its filled states, over all its element's atoms, and its marks are the means around their 10% and 90% points. Its count includes its share of the bonds, so a formally empty shell has one too.", "Energies are from the Fermi level, and states are counted down to −12 eV, or −17 for Tm 5d and P 3p. A shell may have gaps between its marks, so its centre is a mean and needn't be a level. Weight in a distant band can pull a mark far out, and the centre too.", "Densities of states are of both spins, and are converged to about 5%, except beside narrow peaks and in dips. Those at the Fermi level are averaged over about 0.1 eV, so beside a steep edge they take in its tail.", "The rest of the states lies in shells that aren't named, such as most elements' outer s, or in no orbital, as between the atoms. Most metals' empty p shells aren't projected on, so their neighbours' counts and shares take in part of that weight.", "The d shell of Tm is wide enough to take in part of the neighbours' states, so its weight in the filled states and at the Fermi level can be too high.", "The remaining notes are on the crystal's structure and ground state.", "Tm is calculated as trivalent, with its 4f electrons held in the core, so their moment and levels are left out. Its PAW file is pslibrary's, regenerated with an added f projector that was set by agreement with VASP.", "r²SCAN can give a metal moments that are too large, or that the real one lacks, and can choose the wrong order."], "caution": "The crystal's structure or ground state is in some doubt; see the notes after the results.", "values": {"filled_shells": {"Tm 5d": {"electrons_per_atom": 2.5, "centre_eV": null, "lower_mark_eV": null, "upper_mark_eV": -0.7}, "Co 3d": {"electrons_per_atom": 7.9, "centre_eV": -2.17, "lower_mark_eV": -4.7, "upper_mark_eV": -0.7}, "P 3p": {"electrons_per_atom": 3.7, "centre_eV": -5.36, "lower_mark_eV": -7.2, "upper_mark_eV": -2.6}}, "states_at_the_fermi_level_per_eV_per_atom": 0.38, "mean_states_per_eV_per_atom_in_ranges_from_the_fermi_level": {"−1.5 to 0 eV": 1.16, "−0.3 to 0 eV": 0.47, "0 to 0.3 eV": 0.24, "0 to 1.5 eV": 0.49}, "shares_at_the_fermi_level_percent": {"Co 3d": 76, "P 3p": 11, "Tm 5d": 7, "the rest": 6}, "states_at_the_fermi_level_per_eV_per_atom_of_its_element": {"Tm 5d": 0.26, "Co 3d": 0.52, "P 3p": 0.13}}, "structure": {"cell": {"a": 11.606, "b": 3.628, "c": 10.138}, "sites": [["Tm", "4c", 0.2021, 0.25, 0.0814], ["Co", "4c", 0.1758, 0.25, 0.779], ["Co", "4c", 0.1982, 0.25, 0.3829], ["Co", "4c", 0.4322, 0.25, 0.9669], ["Co", "4c", 0.4869, 0.25, 0.593], ["Co", "4c", 0.4922, 0.25, 0.2136], ["P", "4c", 0.1136, 0.25, 0.5808], ["P", "4c", 0.3673, 0.25, 0.7696], ["P", "4c", 0.3913, 0.25, 0.3984]], "relaxed_in": "r²SCAN", "starting_structure": "a calculated one from the Materials Project"}, "ground_state": {"method": "r²SCAN", "program": "our DFT code", "energy_above_hull_meV_per_atom": 0, "magnetic_order_without_4f_moments": "antiferromagnetic", "kind_of_order_is_decided_in_this_method": false}, "notes_on_the_results": {"notes": ["Part of Tm 5d lies far down, among the s bands, which pull its lower mark down to −10.5 eV, and can pull its centre too, which comes out at −3.82 eV, so neither is given as a value.", "Within 1.5 eV of the Fermi level the density of states, per eV and atom and averaged over about 0.1 eV, is highest (1.69) at −1.20 eV. Within 1.5 eV of the Fermi level it is lowest (0.17) at +0.30 eV.", "The remaining notes are on the crystal's structure and ground state.", "The magnetic order is undecided, since the lowest states are too close to rank with confidence."]}, "run_times": {"this_property": ["Our DFT code, r²SCAN single point with density of states (36 atoms, 120 k-points, 756-point k-mesh for the density of states, spin-polarised): 39 min on 16 vCPUs (Intel Xeon)."]}}